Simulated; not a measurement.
{"formula": "Sr3CrN3", "space_group": "P6_3/m", "property": "relaxed structure and formation energy", "method": {"name": "r²SCAN", "program": "dft", "known_error": "On compounds other than oxides and halides in our tests, it missed measured formation enthalpies by 0.06 eV per atom and volumes by 1.6% on average. Its competing phases and elements may have used any of our builds. Put on one zero, their energies agreed within 0.13 meV per atom in nine of ten, but about one magnetic run in fifty ended in another state."}, "notes": ["A learned potential took the relaxation's first steps, and DFT finished it. No distortion of lower symmetry was looked for, except any that an order of spins or orbitals brings, so the crystal may be unstable against one.", "The hull is built from a list of measured and predicted phases of these elements, in the same method. Most of those were relaxed by a learned potential and then loosely by DFT, which in a few left the potential's cell as it was.", "In our tests the cohesive energies of 22 transition metals missed by 0.4 eV per atom on average, and a compound carries its elements' errors in proportion.", "The states at the Fermi level are averaged over about 0.1 eV.", "The formation energy is relative to fcc Sr (ferromagnetic in r²SCAN, unlike the real metal; the moments lower that metal by about 8 meV per Sr atom), antiferromagnetic bcc Cr and N₂ molecules."], "caution": "Some of these results are doubtful; see the notes after them.", "values": {"formation_energy_eV_per_atom": -0.982, "energy_above_hull_meV_per_atom": 0, "cohesive_energy_eV_per_atom": 4.3, "band_gap_eV": 0.0, "states_at_fermi_level_per_eV_per_atom": 0.12, "unenhanced_sommerfeld_coefficient_mJ_per_K2_per_mol_of_atoms": 0.29, "density_g_per_cm3": 4.33, "volume_Å3_per_atom": 19.55, "magnetic_order": "none", "dimensions_of_bonding": 3, "is_polar": false, "nearest_neighbours_Å": {"Cr–N": 1.71, "Sr–N": 2.66}, "neighbours": {"Sr": "5 N at 2.66 to 2.94 Å", "Cr": "3 N at 1.71 Å [CrN₃ trigonal plane]", "N": "1 Cr at 1.71 Å and 5 Sr at 2.66 to 2.94 Å"}, "shortest_distances_of_other_pairs_Å": {"Sr–Cr": 3.16, "Sr–Sr": 3.62}, "lowest_mixture_of_other_formulas": [{"formula": "Sr2CrN3", "space_group": "P-1", "share_of_atoms": 0.857, "formation_energy_eV_per_atom": -1.094}, {"formula": "Sr", "share_of_atoms": 0.143}], "energy_above_that_mixture_meV_per_atom": -44}, "structure": {"cell": {"a": 7.787, "c": 5.211}, "sites": [["Sr", "6h", 0.3569, 0.0832, 0.25], ["Cr", "2c", "1/3", "2/3", 0.25], ["N", "6h", 0.1224, 0.684, 0.25]], "relaxed_in": "r²SCAN", "before_relaxation": {"source": "a calculated one from the Materials Project", "space_group": "P6_3/m", "cell": {"a": 7.787, "c": 5.23}, "sites": [["Sr", "6h", 0.3571, 0.0836, 0.25], ["Cr", "2c", "1/3", "2/3", 0.25], ["N", "6h", 0.1217, 0.6842, 0.25]]}}, "notes_on_the_results": {"notes": ["Through its 5 N, Sr shares edges with 6 Sr and 1 Cr, and corners with 8 Sr (Sr–N–Sr 85 to 174°) and 3 Cr. Through its 3 N, Cr shares edges with 3 Sr, and corners with 9 Sr.", "Learned potentials relaxed some other structures of this formula and put them higher, and DFT didn't calculate them. The nearest is in space group Cmcm, and is estimated to lie about 70 meV per atom higher.", "The relaxed crystal is itself among the listed phases, one from the Materials Project, and the Materials Project or the COD lists a sample in its space group.", "No lower state came from starting with parallel or opposed spins.", "It has no gap, as the valence and conduction bands overlap, by at least 0.49 eV.", "Its bands, in r²SCAN, touch or overlap only slightly, and that functional can close a real gap."]}, "run_times": {"relaxation_and_ground_state": ["r²SCAN single point, 6 runs (14 atoms): from 5 s (252 k-points, light settings) to 99 s (175 k-points, spin-polarised, light settings) on 4 vCPUs, summing to 2.3 min.", "r²SCAN single point, 9 runs: from 5 s (14 atoms, 175 k-points, spin-polarised, light settings) to 57 s (28 atoms, 126 k-points, spin-polarised, light settings) on 16 vCPUs, summing to 2.0 min.", "r²SCAN single point, 2 runs (28 atoms, spin-polarised, light settings): 3 s (100 k-points) and 4 s (126 k-points) on one H100 GPU.", "r²SCAN relaxation, 2 runs (14 atoms): 5 s (96 k-points, 6 steps) and 8 s (175 k-points, 3 steps) on 16 vCPUs (AMD EPYC).", "r²SCAN single point with band energies, 2 runs (14 atoms, 200 k-points): 11 s (bands at 24 k-points) and 22 s (bands at 124 k-points) on 4 vCPUs (AMD EPYC).", "r²SCAN single point with band energies (14 atoms, 200 k-points, bands at 348 k-points): 17 s on 16 vCPUs (AMD EPYC).", "Together these used 51 vCPU-minutes and 7 s of an H100."]}}